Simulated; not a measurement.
{"material": "amorphous Tb₀.₆Hf₀.₄O₁.₇ on GaN", "family": "amorphous insulators on GaN and silicon carbide", "design": {"channel": "GaN", "host": "Tb", "guest": "Hf", "share": 0.4, "nitrogen": 0}, "what": "one cell of amorphous Tb₀.₆Hf₀.₄O₁.₇", "formula": "Hf15Tb22O63", "method": "Quenched from the melt with the learned potential PET-MAD, which also gave the vibrations, and relaxed with its cell in r²SCAN (our DFT code). The gap with vibrations is from one snapshot, so its difference from the gap at rest is noisy. A gap is at Γ. It passes over one filled level for every 20 anions, and up to as many empty ones that are spread over fewer than ten atoms. The optical permittivity is from r²SCAN in VASP.", "check_against_measurements": {"summary": "Barriers for holes were compared with 18 photoemission values from three groups, mostly of simple oxides on GaN. A change of insulator within one group's values was 0.63 eV off, against 1.03 eV for predicting no change, but among the metal oxides alone it was hardly better than predicting no change. Barriers for electrons failed the same check (1.6 eV off, no better than no change), and oxynitrides, the interface's own dipole and the other properties are unchecked.", "properties": {"barrier for holes": {"bar": "missed, with an error in a change of 0.63 eV, where 0.5 was allowed and predicting no change gives 1.03", "least_change_taken_as_resolved": "0.65 eV"}}, "failed": {"barrier for electrons": "an error in a change of 1.63 eV, against a bar of 0.50 and 1.60 for predicting no change"}}, "known_limit": "Against 12 measured cases on GaN and SiC, ten of this method's conduction edges were within about 0.8 eV, as often high as low. MgO's was about 3 eV too low, and that of an oxide of Al and Ti 1.5 eV too high. So a change in the barrier for electrons between insulators was no better than predicting none. Where our DFT code holds a lanthanide's 4f shell in the core, it uses pslibrary's PAW files with an added f projector. That projector was set by agreement with VASP, so a repeat in VASP isn't wholly independent.", "caveats": ["The learned potential treated Tb as Y. DFT has Tb with its 4f shell in the core, so the edges leave out any 4f levels.", "By our own rule, a cell is partly crystallised if its cations' strongest Bragg peak is over half a perfect crystal's. Glassy ones have 0.15 to 0.4 of it, and some lie between.", "The hybrid's gaps of these glasses can miss those of real films by about 2 eV either way. Silica's is 9.9 eV against a measured 8.9 (Afanas'ev and Stesmans, 2000), and MgO's barriers on GaN are 2.3 eV for holes and 0.1 for electrons, against a measured 1.2 and 2.8 (Supardan and colleagues, 2019)."], "quench_ps": 13.8, "partly_crystallised": false, "density_g_cm3": 8.301, "optical_permittivity_zz": 3.854, "gap_ev": {"r2scan": 4.293, "hse06": 5.352, "dielectric_dependent_pbe0": 6.196, "dielectric_dependent_pbe0_with_vibrations": 5.856}, "cations": {"Hf": {"anions_around": 6.067, "median_bond_angstrom": 2.093}, "Tb": {"anions_around": 6.727, "median_bond_angstrom": 2.321}}, "largest_force_left_ev_angstrom": 0.021, "structure_from_learned_potential": {"lattice_angstrom": [[11.302, 0.0, 0.0], [0.0, 11.302, 0.0], [0.0, 0.0, 11.302]], "sites_fractional": [["O", 0.9764, 0.7411, 0.4551], ["Tb", 0.798, 0.5893, 0.961], ["O", 0.0769, 0.5971, 0.3117], ["O", 0.8133, 0.9257, 0.6014], ["Tb", 0.295, 0.9967, 0.0768], ["Tb", 0.1545, 0.7015, 0.526], ["O", 0.1234, 0.4045, 0.9592], ["Tb", 0.416, 0.4807, 0.4091], ["O", 0.8689, 0.1887, 0.3572], ["O", 0.0558, 0.3947, 0.2058], ["Hf", 0.7776, 0.0765, 0.241], ["O", 0.5734, 0.3518, 0.6984], ["O", 0.9885, 0.0265, 0.4768], ["O", 0.5407, 0.5066, 0.235], ["O", 0.0151, 0.6455, 0.0751], ["Hf", 0.4173, 0.6083, 0.1212], ["Hf", 0.1195, 0.5835, 0.9295], ["Tb", 0.5281, 0.2243, 0.5649], ["O", 0.8176, 0.4265, 0.6223], ["Tb", 0.6196, 0.5514, 0.673], ["O", 0.4892, 0.2703, 0.3693], ["O", 0.6152, 0.2298, 0.9214], ["Tb", 0.995, 0.424, 0.7271], ["Hf", 0.293, 0.4146, 0.6916], ["O", 0.2849, 0.8169, 0.6506], ["O", 0.7872, 0.6463, 0.1682], ["O", 0.738, 0.7616, 0.4389], ["O", 0.9058, 0.3073, 0.8495], ["O", 0.2034, 0.1699, 0.1952], ["Tb", 0.5052, 0.3929, 0.8883], ["Tb", 0.4008, 0.717, 0.805], ["O", 0.2103, 0.734, 0.8799], ["Hf", 0.3497, 0.178, 0.2982], ["O", 0.2858, 0.3734, 0.2988], ["O", 0.2609, 0.9811, 0.8842], ["O", 0.1124, 0.9325, 0.1431], ["O", 0.2341, 0.8397, 0.4003], ["O", 0.3747, 0.3463, 0.5549], ["O", 0.926, 0.2158, 0.6057], ["Tb", 0.8504, 0.604, 0.5144], ["Tb", 0.6564, 0.6481, 0.3054], ["Hf", 0.5684, 0.1294, 0.0531], ["Hf", 0.3163, 0.9526, 0.5325], ["O", 0.2389, 0.1048, 0.4408], ["O", 0.7106, 0.2667, 0.4798], ["O", 0.0497, 0.7681, 0.6772], ["Tb", 0.6073, 0.8871, 0.5772], ["O", 0.6729, 0.4889, 0.8587], ["Tb", 0.2075, 0.1588, 0.8275], ["Tb", 0.6175, 0.8366, 0.0335], ["O", 0.9016, 0.9393, 0.2631], ["O", 0.3921, 0.007, 0.2727], ["O", 0.0681, 0.2737, 0.4221], ["O", 0.8517, 0.4369, 0.0798], ["O", 0.1654, 0.5251, 0.7516], ["O", 0.9573, 0.5803, 0.8517], ["O", 0.1826, 0.0316, 0.6616], ["Tb", 0.1524, 0.7351, 0.1915], ["Hf", 0.8864, 0.3387, 0.4696], ["O", 0.3379, 0.3032, 0.8245], ["O", 0.5532, 0.755, 0.7005], ["O", 0.7707, 0.7835, 0.9255], ["Hf", 0.156, 0.8722, 0.7788], ["O", 0.0006, 0.9246, 0.8485], ["O", 0.8234, 0.4705, 0.3497], ["Tb", 0.9721, 0.2943, 0.0277], ["O", 0.1461, 0.283, 0.678], ["Hf", 0.0984, 0.1545, 0.5566], ["Tb", 0.738, 0.2812, 0.7661], ["O", 0.2402, 0.5836, 0.0842], ["O", 0.3573, 0.6457, 0.2965], ["O", 0.7191, 0.007, 0.4031], ["O", 0.5994, 0.5354, 0.4721], ["O", 0.6844, 0.119, 0.6608], ["Tb", 0.0516, 0.0932, 0.2864], ["O", 0.415, 0.4461, 0.0474], ["O", 0.4595, 0.8457, 0.4651], ["Hf", 0.9313, 0.538, 0.1984], ["O", 0.3217, 0.8112, 0.1355], ["Tb", 0.2487, 0.364, 0.103], ["O", 0.6609, 0.2048, 0.1911], ["O", 0.7808, 0.6618, 0.6732], ["O", 0.4208, 0.5333, 0.7521], ["O", 0.4889, 0.9796, 0.0037], ["O", 0.9189, 0.1356, 0.138], ["Tb", 0.9746, 0.9844, 0.0267], ["Hf", 0.3999, 0.8258, 0.2999], ["Tb", 0.8725, 0.8045, 0.756], ["Hf", 0.8019, 0.1023, 0.5341], ["O", 0.4113, 0.1925, 0.1167], ["Hf", 0.1343, 0.4396, 0.3746], ["O", 0.7079, 0.0035, 0.0915], ["O", 0.0087, 0.4745, 0.5147], ["O", 0.5487, 0.7713, 0.2092], ["O", 0.4909, 0.6892, 0.9784], ["O", 0.0879, 0.139, 0.9696], ["Hf", 0.8756, 0.8759, 0.4276], ["O", 0.4572, 0.0389, 0.5882], ["Tb", 0.651, 0.3539, 0.3045], ["O", 0.2431, 0.5277, 0.4976]]}, "structure_after_r2scan": {"lattice_angstrom": [[11.64, -0.196, 0.26], [-0.196, 11.033, 0.06], [0.26, 0.06, 11.195]], "sites_fractional": [["O", 0.9902, 0.7452, 0.4689], ["Tb", 0.7919, 0.5798, 0.9539], ["O", 0.0759, 0.6005, 0.3037], ["O", 0.8232, 0.9338, 0.6], ["Tb", 0.2787, 0.0186, 0.0696], ["Tb", 0.1564, 0.6976, 0.5552], ["O", 0.1113, 0.4104, 0.9314], ["Tb", 0.4216, 0.4806, 0.4025], ["O", 0.8685, 0.1866, 0.3481], ["O", 0.055, 0.3968, 0.1942], ["Hf", 0.7701, 0.0729, 0.2356], ["O", 0.5745, 0.3489, 0.695], ["O", 0.0123, 0.0245, 0.4484], ["O", 0.5484, 0.5134, 0.2291], ["O", 0.021, 0.6688, 0.0705], ["Hf", 0.423, 0.5913, 0.1175], ["Hf", 0.1176, 0.5927, 0.9224], ["Tb", 0.5301, 0.2216, 0.5614], ["O", 0.8249, 0.4216, 0.6247], ["Tb", 0.6154, 0.5546, 0.6691], ["O", 0.4965, 0.284, 0.3671], ["O", 0.608, 0.232, 0.9228], ["Tb", 0.9955, 0.4283, 0.7266], ["Hf", 0.2866, 0.4239, 0.6779], ["O", 0.2795, 0.8284, 0.663], ["O", 0.8105, 0.671, 0.1762], ["O", 0.7585, 0.7582, 0.4462], ["O", 0.9066, 0.2925, 0.8459], ["O", 0.2169, 0.1477, 0.222], ["Tb", 0.4914, 0.3849, 0.8811], ["Tb", 0.3876, 0.7172, 0.7956], ["O", 0.2111, 0.7531, 0.8954], ["Hf", 0.3574, 0.181, 0.3106], ["O", 0.2852, 0.3718, 0.297], ["O", 0.2467, 0.0144, 0.8804], ["O", 0.1004, 0.9191, 0.1444], ["O", 0.2601, 0.8286, 0.4265], ["O", 0.388, 0.354, 0.5574], ["O", 0.9238, 0.206, 0.5964], ["Tb", 0.8547, 0.6042, 0.5185], ["Tb", 0.6517, 0.6738, 0.3096], ["Hf", 0.5692, 0.1204, 0.0554], ["Hf", 0.3085, 0.9713, 0.535], ["O", 0.2567, 0.1373, 0.4701], ["O", 0.714, 0.2707, 0.4765], ["O", 0.0462, 0.7814, 0.694], ["Tb", 0.6086, 0.8787, 0.5608], ["O", 0.6674, 0.4813, 0.8559], ["Tb", 0.176, 0.186, 0.8328], ["Tb", 0.5952, 0.8317, 0.0087], ["O", 0.8864, 0.9252, 0.2598], ["O", 0.402, 0.0065, 0.351], ["O", 0.0652, 0.2821, 0.4129], ["O", 0.8486, 0.4419, 0.0862], ["O", 0.1726, 0.5591, 0.736], ["O", 0.9563, 0.5815, 0.8543], ["O", 0.161, 0.0371, 0.6637], ["Tb", 0.175, 0.7317, 0.1814], ["Hf", 0.8935, 0.3384, 0.464], ["O", 0.3233, 0.3085, 0.8153], ["O", 0.5524, 0.7529, 0.7021], ["O", 0.7777, 0.7838, 0.9414], ["Hf", 0.1485, 0.888, 0.7962], ["O", 0.9969, 0.9145, 0.8875], ["O", 0.8378, 0.4731, 0.3494], ["Tb", 0.9589, 0.289, 0.0284], ["O", 0.1396, 0.2995, 0.6657], ["Hf", 0.0949, 0.157, 0.5458], ["Tb", 0.7332, 0.2825, 0.7674], ["O", 0.242, 0.578, 0.0657], ["O", 0.3409, 0.6413, 0.279], ["O", 0.7137, 0.0034, 0.405], ["O", 0.6105, 0.5297, 0.4635], ["O", 0.6755, 0.117, 0.6594], ["Tb", 0.0405, 0.0874, 0.2487], ["O", 0.4096, 0.423, 0.0552], ["O", 0.5212, 0.7799, 0.4238], ["Hf", 0.9348, 0.547, 0.199], ["O", 0.3291, 0.8494, 0.1491], ["Tb", 0.2262, 0.3561, 0.0953], ["O", 0.6685, 0.2073, 0.1865], ["O", 0.7829, 0.6625, 0.6868], ["O", 0.4192, 0.5322, 0.7422], ["O", 0.4882, 0.9828, 0.9776], ["O", 0.9038, 0.112, 0.1156], ["Tb", 0.9255, 0.8569, 0.07], ["Hf", 0.4049, 0.8248, 0.3056], ["Tb", 0.8734, 0.8184, 0.7593], ["Hf", 0.7908, 0.1048, 0.5298], ["O", 0.421, 0.1614, 0.136], ["Hf", 0.1401, 0.448, 0.3713], ["O", 0.6804, 0.984, 0.109], ["O", 0.0142, 0.481, 0.5152], ["O", 0.5353, 0.7554, 0.1823], ["O", 0.4785, 0.6723, 0.9631], ["O", 0.132, 0.1909, 0.0217], ["Hf", 0.8942, 0.8773, 0.4326], ["O", 0.4625, 0.0159, 0.5832], ["Tb", 0.6628, 0.3659, 0.3003], ["O", 0.2466, 0.5223, 0.499]]}, "run_times": ["r²SCAN and HSE06 on the channel's crystal in our DFT code (4 atoms): 11 s on 16 vCPUs (Intel Xeon).", "melt, quench and vibrations of the glass with PET-MAD, 6 runs (100 atoms): 2,439 to 3,209 s each on 4 vCPUs (AMD EPYC).", "r²SCAN relaxation of the glass in our DFT code, 6 runs (100 atoms): 208 to 530 s each on 16 vCPUs (AMD EPYC, Intel Xeon).", "levels of the glass in our DFT code, once with HSE06 and twice with dielectric-dependent PBE0, 6 runs (100 atoms): 342 to 630 s each on 16 vCPUs (AMD EPYC).", "melt and quench of the insulator on the channel with PET-MAD, 10 runs (285 atoms): 802 to 1,976 s each on 16 vCPUs (AMD EPYC, Intel Xeon).", "r²SCAN relaxation of the stack in our DFT code, 10 runs (375 atoms): 409 to 925 s each on 16 vCPUs (AMD EPYC, Intel Xeon)."]}